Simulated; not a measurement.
{"formula": "LiCuPaTe3", "space_group": "Cmcm", "property": "relaxed structure and formation energy", "method": {"name": "r²SCAN+rVV10", "program": "dft", "known_error": "On compounds of Pa to Cm in our tests, with or without rVV10, it missed over 50 measured formation enthalpies by 0.07 to 0.08 eV per atom and 147 volumes by 2.2% on average. Its competing phases and elements may have used any of our builds. Put on one zero, their energies agreed within 0.13 meV per atom in nine of ten, but about one magnetic run in fifty ended in another state."}, "notes": ["A learned potential took the relaxation's first steps, and DFT finished it. No distortion of lower symmetry was looked for, except any that an order of spins or orbitals brings, so the crystal may be unstable against one.", "The values with spin–orbit coupling rest on a further run, with no atom moved and the spins started along c. All the others leave it out. With Pa to Cm we haven't tested the coupling's effect on the formation energy against measurement, and it can differ much between functionals and between programs.", "The hull is built from a list of measured and predicted phases of these elements, in the same method. Most of those were relaxed by a learned potential and then loosely by DFT, which in a few left the potential's cell as it was.", "In our tests the cohesive energies of 22 transition metals missed by 0.4 eV per atom on average, and a compound carries its elements' errors in proportion.", "In our tests the cohesive energies of Th to Cm missed by up to 1 eV per atom.", "A label such as Te1 counts that element's sites, in the structure's order.", "The formation energy is relative to bcc Li, fcc Cu, tetragonal Pa and trigonal Te.", "Our list of phases has no other structure of this formula, so none was compared.", "Few compounds of Pa have been made, so a missing competing phase is likelier than usual.", "A partly filled 5f shell has several states in r²SCAN, and a calculation can end in one that is up to 0.1 eV per atom above the lowest, with another gap and another ranking of the magnetic orders.", "The moments on protactinium are the spins alone, without the orbital moment, which opposes the spin and is usually as large or larger. The real moments on protactinium, and their order, may be quite different, or they may vanish.", "Protactinium has no stable isotope, so this crystal is radioactive.", "Its gap is called direct or indirect in the zone of the magnetic cell, which is twice as large as the crystal's primitive cell and folds its bands.", "Its band edges weren't searched for again with spin–orbit coupling, so its gap with that may be too wide. Its two gaps alone don't show whether spin–orbit coupling has inverted the bands.", "r²SCAN+rVV10 can choose the wrong magnetic order, or give one to a crystal that really has none."], "caution": "Some of these results are doubtful; see the notes after them.", "structure": {"cell": {"a": 4.088, "b": 14.542, "c": 11.256}, "sites": [["Li", "4c", 0, 0.1839, 0.25], ["Cu", "4c", 0, 0.5283, 0.25], ["Pa", "4a", 0, 0, 0], ["Te", "4c", 0, 0.9155, 0.25], ["Te", "8f", 0, 0.3542, 0.5747]], "relaxed_in": "r²SCAN+rVV10", "before_relaxation": {"source": "a calculated one from the Open Quantum Materials Database", "space_group": "Cmcm", "cell": {"a": 4.147, "b": 14.692, "c": 11.231}, "sites": [["Li", "4c", 0, 0.1677, 0.25], ["Cu", "4c", 0, 0.5247, 0.25], ["Pa", "4a", 0, 0, 0], ["Te", "4c", 0, 0.9131, 0.25], ["Te", "8f", 0, 0.3555, 0.5731]]}}, "values": {"formation_energy_eV_per_atom": -0.826, "energy_above_hull_meV_per_atom": 41, "cohesive_energy_eV_per_atom": 4.18, "band_gap_eV": 0.23, "gap_is_direct": false, "least_direct_gap_eV": 0.34, "density_g_per_cm3": 6.79, "volume_Å3_per_atom": 27.88, "magnetic_order": "antiferromagnetic", "kind_of_order_is_decided_in_this_method": true, "net_moment_μB_per_formula_unit": 0.0, "formation_energy_with_spin_orbit_eV_per_atom": -0.825, "band_gap_with_spin_orbit_eV": 0.19, "dimensions_of_bonding": 2, "is_polar": false, "nearest_neighbours_Å": {"Cu–Te": 2.61, "Li–Te": 2.89, "Pa–Te": 3.06}, "neighbours": {"Li": "4 Te at 2.89 Å and 2 Cu at 3.05 Å [LiTe₄, all to one side, with angles of 86, 90 and 158°]", "Cu": "4 Te (2 at 2.61 and 2 at 2.62 Å), 2 Li at 3.05 Å and 4 Pa at 3.50 Å [CuTe₄ tetrahedron, angles 98 to 114°]", "Pa": "6 Te (4 at 3.06 and 2 at 3.07 Å) and 4 Cu at 3.50 Å [PaTe₆ octahedron, angles 84 to 96°]", "Te1": "2 Cu at 2.62 Å (102° apart) and 2 Pa at 3.07 Å", "Te2": "1 Cu at 2.61 Å, 2 Li at 2.89 Å and 2 Pa at 3.06 Å"}, "shortest_distances_of_other_pairs_Å": {"Li–Pa": 3.88}, "lowest_mixture_of_other_formulas": [{"formula": "LiPaTe3", "space_group": "Cmcm", "share_of_atoms": 0.833, "formation_energy_eV_per_atom": -1.04, "structure_is_from": "Alexandria"}, {"formula": "Cu", "share_of_atoms": 0.167}], "energy_above_that_mixture_meV_per_atom": 41}, "notes_on_the_results": {"notes": ["Through its 4 Te, Li shares edges with 2 Li, 2 Cu and 2 Pa, and corners with 4 Pa. Through its 4 Te, Cu shares edges with 2 Li and 4 Pa, and corners with 2 Cu (Cu–Te–Cu 102°). Through its 6 Te, Pa shares edges with 2 Li, 4 Cu and 2 Pa, and corners with 4 Li and 2 Pa (Pa–Te–Pa 133°).", "The strongest bonds, judged by their lengths, form layers, and the shortest contact between those is Li–Te at 3.94 Å.", "In r²SCAN+rVV10, a gap as narrow as this crystal's is often half the real one, or less."]}, "run_times": {"relaxation_and_ground_state": ["The learned potential PET-MAD, first guess at the structure, which DFT may not use (12 atoms): 12 s on 4 vCPUs (Intel Xeon).", "r²SCAN+rVV10 single point, 2 runs (12 atoms): 26 s (24 k-points, spin-polarised) and 39 s (120 k-points, light settings) on 4 vCPUs (Intel Xeon).", "r²SCAN+rVV10 single point, 14 runs (spin-polarised, light settings): from 9 s (12 atoms, 160 k-points) to 5.9 min (48 atoms, 36 k-points) on 16 vCPUs, summing to 14 min.", "r²SCAN+rVV10 relaxation, 3 runs (spin-polarised): from 15 s (12 atoms, 288 k-points, 2 steps) to 53 s (24 atoms, 144 k-points, 4 steps) on 16 vCPUs, summing to 2.0 min.", "r²SCAN+rVV10 single point with band energies, 3 runs (24 atoms, spin-polarised): from 55 s (20 k-points, bands at 12 k-points) to 60 s (144 k-points, bands at 38 k-points) on 16 vCPUs, summing to 2.9 min.", "r²SCAN+rVV10+SOC single point with band energies (24 atoms, 20 k-points, bands at 12 k-points): 2.5 min on 16 vCPUs (Intel Xeon).", "Together these used 5.8 vCPU-hours."]}}